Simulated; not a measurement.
{"formula": "Ag2Nb4O11", "space_group": "R3c", "property": "dielectric response", "method": {"name": "r²SCAN perturbation theory, at 0 K", "program": "dft", "known_error": "In our tests against measurements, in r²SCAN, electronic permittivities over 5, in transition metals' compounds, were typically 16% too high (12 crystals), and static ones over 40 were from 6 to 130% too high, the largest worst (8, mostly measured at room temperature)."}, "notes": ["The indices and the reflectance, at normal incidence, hold well below the gap and above the vibrations, and the polarisability is by Clausius and Mossotti's relation. A single permittivity is a mean over directions, and the single index and the reflectance follow from the mean electronic permittivity. The principal indices are listed lowest first, and the birefringence is their spread.", "Tensors have x along a and y in the plane of a and b, and a Born tensor is that of the atom at its site's listed position, with a row for each direction of the field. An element's sites are numbered in the structure's order.", "The listed frequencies are harmonic, at Γ and transverse, with each degenerate set given once. Stability away from Γ wasn't calculated.", "The remaining notes are on the crystal's structure and ground state.", "A measured crystal that otherwise matches it is reported with a distortion to a lower symmetry, which the calculated one lacks.", "r²SCAN puts Cu's and Ag's filled d levels too high, so such a compound's gap is typically 0.8 to 1.5 eV too narrow, and can close."], "caution": "Some of these results are doubtful; see the notes after them.", "structure": {"cell": {"a": 6.208, "c": 37.245}, "sites": [["Ag", "6a", 0, 0, 0], ["Ag", "6a", 0, 0, 0.1585], ["Nb", "6a", 0, 0, 0.3272], ["Nb", "18b", 0.0038, 0.3663, 0.0795], ["O", "6a", 0, 0, 0.2405], ["O", "6a", 0, 0, 0.4263], ["O", "18b", 0.0356, 0.2772, 0.3634], ["O", "18b", 0.0833, 0.3878, 0.4685], ["O", "18b", 0.0856, 0.4176, 0.2484]], "relaxed_in": "r²SCAN", "starting_structure": "a calculated one from the Materials Project"}, "values": {"static_permittivity": 64.4, "electronic_permittivity": 6.09, "ionic_permittivity": 58.4, "refractive_index": 2.47, "principal_refractive_indices": [2.459, 2.459, 2.482], "birefringence": 0.023, "reflectance_below_the_gap": 0.179, "electronic_polarisability_Å3_per_formula_unit": 31.1, "static_permittivity_tensor": [[64.8, 0, 0], [0, 64.8, 0], [0, 0, 63.7]], "electronic_permittivity_tensor": [[6.05, 0, 0], [0, 6.05, 0], [0, 0, 6.16]], "born_charges_e": [{"site": "Ag1", "mean": 1.53, "tensor": [[1.52, -0.01, 0], [0.01, 1.52, 0], [0, 0, 1.55]]}, {"site": "Ag2", "mean": 1.52, "tensor": [[1.53, -0.1, 0], [0.1, 1.53, 0], [0, 0, 1.51]]}, {"site": "Nb1", "mean": 7.57, "tensor": [[7.05, -0.21, 0], [0.21, 7.05, 0], [0, 0, 8.63]]}, {"site": "Nb2", "mean": 7.33, "tensor": [[7.81, 0.54, -1.16], [0.44, 7.01, -0.84], [-0.27, -0.6, 7.18]]}, {"site": "O1", "mean": -2.92, "tensor": [[-3.74, 0.24, 0], [-0.24, -3.74, 0], [0, 0, -1.29]]}, {"site": "O2", "mean": -2.85, "tensor": [[-3.56, 0.23, 0], [-0.23, -3.56, 0], [0, 0, -1.43]]}, {"site": "O3", "mean": -2.9, "tensor": [[-1.51, 0.44, 0.78], [0.44, -2.39, -1.41], [0.77, -1.32, -4.81]]}, {"site": "O4", "mean": -3.02, "tensor": [[-1.72, -0.81, -0.66], [-0.76, -3.15, -1.4], [-0.59, -1.43, -4.2]]}, {"site": "O5", "mean": -3.02, "tensor": [[-4.79, 1.43, 0.11], [1.42, -3.11, 0.03], [-0.13, 0.1, -1.17]]}], "infrared_active_frequencies_cm-1": [40, 51, 58, 60, 67, 70, 71, 90, 143, 149, 156, 165, 171, 180, 193, 195, 206, 211, 219, 244, 262, 274, 279, 294, 307, 318, 333, 341, 346, 349, 368, 374, 381, 389, 440, 450, 456, 461, 516, 560, 569, 575, 622, 638, 661, 673, 853, 854, 854], "permittivity_that_each_adds": [4.65, 1.94, 4.1, 3.25, 0.03, 0.94, 0.51, 3.27, 10.6, 3.16, 10.8, 0.19, 0.68, 0.63, 0.5, 1.21, 0.42, 0.44, 0.42, 1.18, 0.43, 0.35, 0.22, 0.07, 0.11, 0.62, 1.08, 0.02, 0.09, 0.45, 1.17, 0.04, 0.84, 0.14, 0.0, 0.65, 1.02, 0.02, 0.81, 0.23, 0.49, 0.3, 0.16, 0.01, 0.03, 0.0, 0.01, 0.02, 0.02], "other_optical_frequencies_cm-1": [52, 65, 141, 148, 186, 226, 248, 271, 289, 343, 404, 412, 462, 494, 574, 783, 869], "highest_polar_longitudinal_frequency_cm-1": 868}, "ground_state": {"method": "r²SCAN", "program": "dft", "energy_above_hull_meV_per_atom": 5, "magnetic_order": "none"}, "notes_on_the_results": {"notes": ["The k-mesh may be coarse for the vibrations. It wasn't refined further, since a small error in their forces would change the static permittivity by under 4%.", "Of the 58.4 that the ions add to the mean permittivity, 10.8 comes from the vibration at 156 cm⁻¹ (kinetic energy 53% Nb and 43% O) and 10.6 from that at 143 cm⁻¹ (65% O and 34% Nb). The lowest vibration that adds 0.1 or more is at 40 cm⁻¹ (58% Ag, 31% Nb and 12% O), and adds 4.65. The polar vibrations' mean frequency, weighted by what each adds and taken over inverse squares, is 87 cm⁻¹.", "The lowest optical vibration's kinetic energy is 58% Ag, 31% Nb and 12% O, and the highest one's 90% O and 10% Nb.", "In this method a strain lowers the structure's energy, so it is mechanically unstable, and these values are for it undistorted."]}, "run_times": {"this_property": ["r²SCAN DFPT Γ-point phonons, permittivity and Born charges with their ground state (34 atoms, 49 k-points, further k-points of its own for the field's response): 4.0 min on 16 vCPUs (Intel Xeon)."]}}